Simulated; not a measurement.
{"formula": "TiTaPd2", "space_group": "P4/mmm", "property": "electric field gradients and quadrupole couplings", "method": {"name": "r²SCAN", "program": "our DFT code", "known_error": "In our tests on 74 crystals, none a known magnet or with a U, 83 quadrupole couplings lay typically 10% from the measured ones, but small ones can be far off, and in four salts with nearly degenerate d orbitals Fe's Mössbauer splittings were mostly 1.6 to 3 times too large."}, "notes": ["The gradients are for atoms at rest. Vzz is the tensor's principal value of largest size. A coupling is the size of eQVzz/h, for the isotope's tabulated quadrupole moment Q (Stone, IAEA, INDC(NDS)-0833, 2021).", "Spin–orbit coupling is left out, which can move the gradients at and beside Ta. In our tests it moved some heavy elements' by next to nothing, and Bi's in Bi₂Se₃ by over half.", "The gradient at Pd is what is left of large parts that cancel. In our repeats of gradients over 0.3 × 10²¹ V/m² that passed our other checks, our DFT code's and VASP's sizes differed by over a quarter at 3 of 36 sites of Pd and 12 of 55 of Pt.", "The gradients are those of the magnetic state, whose order, uneven filling of the orbitals or slight distortion can give a site a gradient or an asymmetry that the structure's symmetry forbids. Where it makes a site's atoms differ, the largest is given. An NQR line leaves out the hyperfine field of that order, which would split it.", "The remaining notes are on the crystal's structure and ground state.", "r²SCAN can give a metal moments that are too large, or that the real one lacks, and can choose the wrong order."], "caution": "Some of these results are doubtful; see the notes after them.", "values": {"sites": {"Ti": {"Vzz_1e21_V_per_m2": 0.31, "asymmetry": 0.0, "Vzz_axis": "along c", "isotope": "49Ti", "quadrupole_coupling_size_MHz": 1.87, "highest_NQR_line_MHz": 0.402}, "Ta": {"Vzz_1e21_V_per_m2": 1.65, "asymmetry": 0.0, "isotope": "181Ta", "quadrupole_coupling_size_MHz": 126, "highest_NQR_line_MHz": 27.0}, "Pd": {"Vzz_1e21_V_per_m2": -2.0, "asymmetry": 0.0, "isotope": "105Pd", "quadrupole_coupling_size_MHz": 31.9, "highest_NQR_line_MHz": 9.58}}}, "structure": {"cell": {"a": 2.813, "c": 7.953}, "sites": [["Ti", "1a", 0, 0, 0], ["Ta", "1b", 0, 0, 0.5], ["Pd", "2h", 0.5, 0.5, 0.2447]], "relaxed_in": "r²SCAN", "starting_structure": "a calculated one from the Alexandria database"}, "ground_state": {"method": "r²SCAN", "program": "our DFT code", "energy_above_hull_meV_per_atom": 83, "magnetic_order": "antiferromagnetic", "kind_of_order_is_decided_in_this_method": false}, "notes_on_the_results": {"notes": ["At Ta and Pd, a coarser mesh of k-points may change the gradient by up to a quarter, or by 0.04 × 10²¹ V/m² where it is small.", "The remaining notes are on the crystal's structure and ground state.", "The magnetic order is undecided, since the lowest states are too close to rank with confidence."]}, "run_times": {"this_property": ["Our DFT code, r²SCAN single point with electric field gradients, 2 runs (8 atoms, spin-polarised): 15 s (1,536 k-points) and 25 s (3,174 k-points) on 16 vCPUs (AMD EPYC)."]}}